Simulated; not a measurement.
{"formula": "Sr8AuIn2", "space_group": "C2/m", "property": "electric field gradients and quadrupole couplings", "method": {"name": "r²SCAN", "program": "dft", "known_error": "In our tests on 74 crystals, 83 quadrupole couplings of various elements lay typically 10% from the measured ones, and within 25% four times in five, though small ones can be far off."}, "notes": ["The gradients are for atoms at rest. Vzz is the tensor's principal value of largest size. A coupling is the size of eQVzz/h, for the isotope's tabulated quadrupole moment Q (Stone, IAEA, INDC(NDS)-0833, 2021). A site's number counts its element's sites in the structure's order. The gradients are calculated with harder PAW data than usual, which can change the gradients at elements other than Au by about a tenth.", "Spin–orbit coupling is left out, which can move the gradients at and beside Au and In. In our tests it moved some heavy elements' by next to nothing, and Bi's in Bi₂Se₃ by over half."], "caution": "Some of these results are doubtful; see the notes after them.", "structure": {"cell": {"a": 20.439, "b": 5.74, "c": 7.835, "beta": 107.8}, "sites": [["Sr", "4i", 0.095, 0, 0.4284], ["Sr", "4i", 0.1574, 0, 0.9573], ["Sr", "4i", 0.2901, 0, 0.6957], ["Sr", "4i", 0.4719, 0, 0.2048], ["Au", "2a", 0, 0, 0], ["In", "4i", 0.3175, 0, 0.2903]], "relaxed_in": "r²SCAN", "starting_structure": "a calculated one from the Alexandria database"}, "values": {"sites": {"Sr1": {"Vzz_1e21_V_per_m2": 4.17, "asymmetry": 0.96, "isotope": "87Sr", "quadrupole_coupling_size_MHz": 30.8, "highest_NQR_line_MHz": 4.72}, "Sr2": {"Vzz_1e21_V_per_m2": -2.21, "asymmetry": 0.34, "isotope": "87Sr", "quadrupole_coupling_size_MHz": 16.3, "highest_NQR_line_MHz": 2.69}, "Sr3": {"Vzz_1e21_V_per_m2": 1.86, "asymmetry": 0.25, "isotope": "87Sr", "quadrupole_coupling_size_MHz": 13.8, "highest_NQR_line_MHz": 2.28}, "Sr4": {"Vzz_1e21_V_per_m2": -3.24, "asymmetry": 0.97, "isotope": "87Sr", "quadrupole_coupling_size_MHz": 23.9, "highest_NQR_line_MHz": 3.66}, "In": {"Vzz_1e21_V_per_m2": -8.65, "asymmetry": 0.65, "isotope": "115In", "quadrupole_coupling_size_MHz": 162, "highest_NQR_line_MHz": 26.0}}}, "ground_state": {"method": "r²SCAN", "program": "dft", "energy_above_hull_meV_per_atom": 38, "magnetic_order": "none"}, "notes_on_the_results": {"notes": ["At Au, a coarser mesh of k-points changes the gradient by 8%.", "By Löwdin's projections, Au's d orbitals hold 9.67 electrons, and dxy + dx²−y² − (dxz + dyz)/2 − dz² is 0.00, with z along the axis of Vzz. These counts move charge from anions to cations, so they compare only between sites with like neighbours, and to about 0.03 electron. A positive imbalance makes Vzz more positive, but uneven p orbitals, which aren't counted, often outweigh it.", "At Sr1, Sr2, Sr3, Sr4 and In, a coarser mesh of k-points may change the gradient by up to a quarter, or by 0.04 × 10²¹ V/m² where it is small.", "Where the asymmetry is near 1, Vzz's sign and axis say little."]}, "run_times": {"this_property": ["r²SCAN single point with electric field gradients, 2 runs (11 atoms, 800 eV cutoff): 35 s (200 k-points) and 79 s (450 k-points) on 16 vCPUs (AMD EPYC).", "r²SCAN single point (11 atoms, 200 k-points): 17 s on 16 vCPUs (AMD EPYC).", "Together these used 35 vCPU-minutes."]}}